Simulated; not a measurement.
{"formula": "MgB3O3(OH)5·5H2O", "space_group": "P-1", "property": "Bader charges", "method": {"name": "r²SCAN+rVV10, with Bader's analysis of the density", "program": "our DFT code", "known_error": "In our tests on over 100 crystals, our DFT code's and VASP's mean charges of an element differed by 0.01 e in the median, and by about 0.3 e at most, in perchlorates, where our DFT code's match a calculation with all the electrons."}, "notes": ["Sites are numbered by element in the order of the structure's list, and are given only where an element's atoms differ by 0.05 e or more.", "A Bader charge is not an oxidation state: in a salt it's usually smaller, and in an alloy it also counts how the atoms share the space.", "Our own script averages the atoms' charges, and gives any maximum of the density on a bond between two like atoms of a non-metal or metalloid to those atoms.", "The remaining notes are on the crystal's structure and ground state.", "The gap in r²SCAN+rVV10 is typically 20 to 30% too narrow, by our tests."], "caution": "The crystal's structure or ground state is in some doubt; see the notes after the results.", "structure": {"cell": {"a": 6.376, "b": 8.246, "c": 10.442, "alpha": 105.74, "beta": 99.14, "gamma": 109.23}, "sites": [["Mg", "2i", 0.1959, 0.3463, 0.2689], ["H", "2i", 0.0292, 0.2969, 0.4659], ["H", "2i", 0.0419, 0.7227, 0.19], ["H", "2i", 0.0818, 0.0179, 0.8743], ["H", "2i", 0.1364, 0.5468, 0.7599], ["H", "2i", 0.1461, 0.9044, 0.4017], ["H", "2i", 0.1737, 0.2508, 0.7664], ["H", "2i", 0.1826, 0.7269, -0.0005], ["H", "2i", 0.1948, 0.0272, 0.1647], ["H", "2i", 0.2294, 0.2285, 0.4788], ["H", "2i", 0.2441, 0.5227, 0.0819], ["H", "2i", 0.2898, 0.3373, 0.0294], ["H", "2i", 0.3176, 0.6882, 0.4536], ["H", "2i", 0.3769, 0.5336, 0.616], ["H", "2i", 0.4053, 0.1216, 0.028], ["H", "2i", 0.4239, 0.7056, 0.3281], ["B", "2i", 0.3063, 0.9833, 0.6027], ["B", "2i", 0.3521, 0.7678, 0.7265], ["B", "2i", 0.4958, 0.8836, 0.1456], ["O", "2i", 0.0491, 0.2897, 0.7427], ["O", "2i", 0.0744, 0.0721, 0.1825], ["O", "2i", 0.1431, 0.6681, 0.7641], ["O", "2i", 0.1937, 0.3327, 0.4697], ["O", "2i", 0.213, 0.3999, 0.0875], ["O", "2i", 0.2434, 0.0151, 0.4826], ["O", "2i", 0.2574, 0.7417, 0.0927], ["O", "2i", 0.2658, 0.809, 0.6001], ["O", "2i", 0.3331, 0.6186, 0.3661], ["O", "2i", 0.3612, 0.1552, 0.9468], ["O", "2i", 0.4063, 0.1318, 0.7217], ["O", "2i", 0.4754, 0.6493, 0.6907], ["O", "2i", 0.4902, 0.0637, 0.1655]], "relaxed_in": "r²SCAN+rVV10", "starting_structure": "a calculated one from the Materials Project"}, "values": {"mean_charges_e": {"Mg": 1.78, "H": 0.63, "B": 2.43, "O": -1.43}, "charges_of_unlike_sites_e": {"O1": -1.24, "O2": -1.34, "O3": -1.46, "O4": -1.29, "O5": -1.33, "O6": -1.46, "O7": -1.4, "O8": -1.61, "O9": -1.32, "O10": -1.43, "O11": -1.61, "O12": -1.47, "O13": -1.61}, "mean_basin_volumes_Å3": {"Mg": 4.6, "H": 1.7, "B": 1.3, "O": 15.7}}, "ground_state": {"method": "r²SCAN+rVV10", "program": "our DFT code", "energy_above_hull_meV_per_atom": 0, "magnetic_order": "none"}, "notes_on_the_results": {"notes": ["The remaining notes are on the crystal's structure and ground state.", "Learned potentials relaxed some other structures of this formula and put them higher, and DFT didn't calculate them, so one may still be lower."]}, "run_times": {"this_property": ["Our DFT code, r²SCAN+rVV10 single point with Bader charges (64 atoms, 96 k-points): 33 s on 16 vCPUs (AMD EPYC)."]}}